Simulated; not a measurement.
{"formula": "SrRhGa4Ge2", "space_group": "P4/mmm", "property": "Bader charges", "method": {"name": "r²SCAN, with Bader's analysis of the density", "program": "our DFT code", "known_error": "In our tests on over 100 crystals, our DFT code's and VASP's mean charges of an element differed by 0.01 e in the median, and by about 0.3 e at most, in perchlorates, where our DFT code's match a calculation with all the electrons."}, "notes": ["A Bader charge is not an oxidation state: in a salt it's usually smaller, and in an alloy it also counts how the atoms share the space.", "Our own script averages the atoms' charges, and gives any maximum of the density on a bond between two like atoms of a non-metal or metalloid to those atoms.", "Electrons between the atoms, as in an electride, count as an atom's unless the density has a maximum there."], "structure": {"cell": {"a": 4.308, "c": 8.326}, "sites": [["Sr", "1a", 0, 0, 0], ["Rh", "1b", 0, 0, 0.5], ["Ga", "4i", 0, 0.5, 0.3365], ["Ge", "2h", 0.5, 0.5, 0.1495]], "relaxed_in": "r²SCAN", "starting_structure": "a calculated one, made by putting other elements into a structure from the Materials Project or the Crystallography Open Database and relaxing it with the learned potential PET-OMat"}, "values": {"mean_charges_e": {"Sr": 1.38, "Rh": -1.06, "Ga": 0.33, "Ge": -0.81}, "mean_basin_volumes_Å3": {"Sr": 18.8, "Rh": 20.7, "Ga": 16.6, "Ge": 24.2}}, "ground_state": {"method": "r²SCAN", "program": "our DFT code", "energy_above_hull_meV_per_atom": 27, "magnetic_order": "none"}, "run_times": {"this_property": ["Our DFT code, r²SCAN single point with Bader charges (8 atoms, 512 k-points): 14 s on 4 vCPUs (AMD EPYC)."]}}